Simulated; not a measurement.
{"formula": "SrLa3Ir", "space_group": "Imma", "property": "orbital make-up of the electronic states", "method": {"name": "r²SCAN, with Löwdin's projections of the states", "program": "our DFT code", "known_error": "In our tests on 61 crystals, our DFT code and VASP agreed within 0.05 eV on a centre and 1 point on a share nine times in ten, but another choice of orbitals often changes a share by 10 to 60% of itself, and typically moves a centre by 0.1 eV, or by 0.3 for an early metal's d and 0.7 for a metal's p."}, "notes": ["Our DFT code projects the states on free atoms' orbitals, made orthogonal by Löwdin's method, and our own script averages over energy, so counts and shares are approximate.", "A shell's centre is the mean energy of the middle 80% of its filled states, over all its element's atoms, and its marks are the means around their 10% and 90% points. Its count includes its share of the bonds, so a formally empty shell has one too.", "Energies are from the Fermi level, and states are counted down to −12 eV, or −17 for La 5d. A shell may have gaps between its marks, so its centre is a mean and needn't be a level. Weight in a distant band can pull a mark far out, and the centre too.", "Densities of states are of both spins, and are converged to about 5%, except beside narrow peaks and in dips. Those at the Fermi level are averaged over about 0.1 eV, so beside a steep edge they take in its tail.", "The rest of the states lies in shells that aren't named, such as most elements' outer s, or in no orbital, as between the atoms. Most metals' empty p shells aren't projected on, so their neighbours' counts and shares take in part of that weight.", "The empty d shell of Sr is projected on for the shares, and not for the counts.", "The d shells of Sr and La are wide enough to take in part of the neighbours' states, so their weight in the filled states and at the Fermi level can be too high.", "The f shell of La is empty in the free atom, so its count is mixed in from other states, and its weight in the filled states and at the Fermi level depends much on the projection.", "These states are calculated without spin–orbit coupling, which would split Ir 5d."], "structure": {"cell": {"a": 8.168, "b": 11.636, "c": 8.057}, "sites": [["Sr", "4e", 0, 0.25, 0.4424], ["La", "4e", 0, 0.25, 0.9599], ["La", "8g", 0.25, 0.5177, 0.25], ["Ir", "4a", 0, 0, 0]], "relaxed_in": "r²SCAN", "starting_structure": "a calculated one from the Open Quantum Materials Database"}, "values": {"filled_shells": {"La 5d": {"electrons_per_atom": 2.2, "centre_eV": -1.57, "lower_mark_eV": -3.6, "upper_mark_eV": -0.2}, "La 4f": {"electrons_per_atom": 0.1, "centre_eV": -1.99, "lower_mark_eV": -3.3, "upper_mark_eV": -0.2}, "Ir 5d": {"electrons_per_atom": 7.9, "centre_eV": -3.05, "lower_mark_eV": -3.6, "upper_mark_eV": -2.2}}, "states_at_the_fermi_level_per_eV_per_atom": 1.12, "mean_states_per_eV_per_atom_in_ranges_from_the_fermi_level": {"−1.5 to 0 eV": 0.82, "−0.3 to 0 eV": 0.77, "0 to 0.3 eV": 1.37, "0 to 1.5 eV": 1.58}, "shares_at_the_fermi_level_percent": {"La 5d": 67, "Sr 4d": 14, "La 4f": 6, "Ir 5d": 2, "the rest": 10}, "states_at_the_fermi_level_per_eV_per_atom_of_its_element": {"Sr 4d": 0.81, "La 5d": 1.26, "La 4f": 0.11, "Ir 5d": 0.13}}, "ground_state": {"method": "r²SCAN", "program": "our DFT code", "energy_above_hull_meV_per_atom": 69, "magnetic_order": "none"}, "notes_on_the_results": {"notes": ["Within 1.5 eV of the Fermi level the density of states, per eV and atom and averaged over about 0.1 eV, is highest (2.58) at the upper end of that range. Within 1.5 eV of the Fermi level it is lowest (0.33) at −1.35 eV."]}, "run_times": {"this_property": ["Our DFT code, r²SCAN single point with density of states, 2 runs (10 atoms, 6×6×6 k-mesh, 12×12×12 k-mesh for the density of states): 55 to 63 s each on 16 vCPUs (AMD EPYC).", "Of these, the runs added for the analysis of the shells (methods run: r²SCAN) used 15 vCPU-minutes.", "Of these, the runs added for the analysis of the Fermi level (methods run: r²SCAN) used 17 vCPU-minutes.", "A calculation may also rest on runs that weren't added for it."]}}